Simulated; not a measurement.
{"material": "amorphous In₉₂Zn₈ oxide", "nominal_atomic_percent": {"In": 37.4, "O": 59.35, "Zn": 3.25}, "how_its_cells_were_made": "The learned potential PET-MAD-S 1.6 cooled 6 melts of about 102 atoms (starting temperature 3200 to 3500 K) at 75 to 680 K/ps, with its pressure corrected to DFT's, to 45% of their starting temperature, and then to 300 K in a few ps. VASP, in r²SCAN+rVV10 without spin, then relaxed each glass's atoms and volume at 0 K. Springs kept the hot anions from pairing. So fast a quench leaves more disorder than a real glass has, and the composition may really crystallise or unmix.", "cell": "Number 6 of 6. One cell's values scatter about the glass's.", "atoms_in_the_cell": {"In": 38, "O": 61, "Zn": 4}, "structure": {"method": "A learned potential's quench, last relaxed in r²SCAN+rVV10 by our DFT code.", "cubic_cell_side_angstrom": 11.119, "positions_angstrom": {"In": [[1.05, 9.24, 10.39], [10.84, 3.44, 10.75], [9.2, 0.76, 0.38], [9.01, 7.59, 4.86], [4.9, 3.13, 8.49], [9.01, 5.08, 8.06], [7.26, 2.17, 6.24], [3.92, 0.03, 3.91], [7.94, 4.87, 5.06], [0.87, 9.65, 4.32], [10.93, 0.59, 8.58], [6.21, 3.02, 2.87], [7.33, 3.4, 10.45], [6.9, 10.86, 3.22], [3.26, 7.98, 5.53], [4.01, 3.39, 5.29], [2.59, 5.9, 10.32], [9.6, 9.2, 1.6], [7.0, 0.28, 8.98], [9.07, 8.98, 8.64], [8.39, 5.38, 1.84], [4.14, 10.66, 11.0], [5.64, 5.97, 7.61], [0.59, 5.11, 5.31], [6.82, 8.92, 0.09], [1.28, 3.61, 7.98], [3.41, 2.77, 0.12], [0.53, 7.56, 7.58], [3.03, 10.96, 7.11], [1.18, 1.64, 5.17], [3.33, 5.42, 2.47], [0.64, 7.02, 2.34], [6.06, 8.86, 6.43], [1.32, 0.63, 1.41], [6.12, 7.88, 3.27], [5.55, 6.0, 0.24], [9.38, 1.87, 3.22], [9.14, 10.54, 5.86]], "O": [[4.71, 8.53, 11.03], [0.76, 5.09, 10.04], [6.72, 4.4, 8.66], [0.03, 9.53, 8.61], [7.58, 9.15, 2.14], [3.37, 10.31, 9.06], [5.37, 2.46, 10.38], [6.67, 4.31, 1.13], [4.19, 3.74, 3.26], [2.32, 6.84, 1.11], [8.97, 0.05, 7.83], [8.12, 0.92, 4.79], [7.77, 1.16, 1.98], [10.91, 8.01, 0.53], [5.21, 7.36, 5.03], [4.33, 4.47, 7.02], [1.84, 9.44, 6.2], [3.8, 4.72, 0.55], [7.58, 6.33, 6.68], [7.43, 6.91, 0.39], [6.19, 3.55, 5.1], [8.72, 3.57, 6.57], [8.77, 9.77, 10.72], [4.56, 7.79, 7.44], [1.69, 6.74, 6.07], [4.58, 6.16, 9.54], [10.8, 2.63, 8.87], [1.98, 7.66, 9.25], [2.9, 3.24, 9.22], [3.34, 1.39, 5.5], [10.82, 0.12, 4.99], [4.98, 9.69, 2.77], [8.27, 1.66, 9.9], [11.07, 5.18, 7.37], [1.38, 2.8, 0.98], [9.81, 7.05, 8.85], [6.17, 10.84, 10.78], [9.87, 8.6, 6.46], [1.87, 3.58, 5.9], [1.89, 0.25, 3.46], [10.42, 5.5, 1.52], [9.88, 5.74, 4.69], [4.85, 6.78, 2.09], [1.35, 1.16, 7.29], [11.07, 2.84, 3.95], [8.19, 3.73, 3.28], [7.68, 6.52, 3.53], [0.18, 0.27, 10.67], [10.37, 11.12, 2.08], [4.46, 10.05, 5.74], [1.44, 5.28, 3.33], [9.08, 4.65, 10.19], [10.45, 8.4, 3.41], [7.01, 9.32, 8.28], [5.91, 1.41, 7.59], [3.47, 1.02, 1.15], [9.77, 2.68, 1.2], [2.26, 8.25, 3.5], [7.55, 9.3, 4.93], [5.55, 1.23, 3.66], [2.28, 9.83, 0.81]], "Zn": [[0.37, 3.87, 2.35], [3.93, 8.3, 9.17], [3.44, 8.43, 1.76], [10.35, 6.32, 10.61]]}}, "density": {"method": "The volume that VASP's r²SCAN+rVV10 gave after the learned potential's quench.", "known_error": "It was 4% from the measured density (root mean square) in 45 oxide glasses and dense films.", "g_per_cm3": 6.77}, "thermal_conductivity": {"method": "Calculated by the harmonic theory of Allen and Feldman, in r²SCAN+rVV10 without spin, by our plane-wave PAW DFT code. That relaxed the cell's atoms again at its volume, to 0.003 eV/Å, and found its force constants by perturbation theory, at 500 eV and Γ. They were interpolated to 4×4×4 wavevectors, with the long-ranged forces of the Born charges. A mode's diffusivity sums its couplings to the others by the heat flux, and we gave that sum's delta function a Gaussian's standard deviation of 0.94 meV, which is four spacings of the lower half of the modes. The modes have Bose–Einstein statistics, and the structure is frozen at every temperature. Anharmonicity, the long free paths of sound waves, any electrons' heat and a film's interfaces are left out.", "known_error": "It usually reads low, and it failed its check on films. For about 55 bulk oxide glasses at room temperature, it gave a median 0.8 of the measured value, and 0.65 to 1.1 for eight in ten. About a quarter of those were measured as diffusivities, which we multiplied by our own heat capacities. For 19 oxide and nitride films the median was 0.8 too, but that range was 0.5 to 1.6, and it predicted the changes between one laboratory's films no better than assuming none. In–Zn and In–Ga–Zn oxides read 0.45 to 0.75, and no oxide of Hf or Zr could be checked. Other temperatures are nearly unchecked, and the cold values can be much lower still, as Si₃N₄'s was at 100 K.", "at_300_k_w_per_m_k": 0.775, "along_x_y_and_z_at_300_k_w_per_m_k": [0.815, 0.726, 0.785], "by_temperature_w_per_m_k": {"100 K": 0.448, "150 K": 0.581, "200 K": 0.672, "250 K": 0.734, "300 K": 0.775, "400 K": 0.825, "500 K": 0.851, "600 K": 0.866}}, "dielectric_response": {"method": "Perturbation theory in r²SCAN+rVV10 by our DFT code, on a shifted 2×2×2 mesh, with the ions' part from the harmonic modes at Γ. One soft mode can dominate that part in a cell.", "known_error": "These weren't themselves checked against measurements. In 356 oxide cells both constants were a median 2% above those of a method in VASP, whose static constant erred by about 25% against measured oxides. That one was 1.6 to 1.8 times too high for five of nine films with much La or Zr, and only 0.4 to 0.6 of the four highest measured constants, those of Nb₂O₅, SrTa₂O₆, LaLuO₃ and a bismuth borate.", "electronic_dielectric_constant": 4.61, "static_dielectric_constant": 23.7, "mean_born_charges_e": {"In": 3.22, "O": -2.16, "Zn": 2.26}}, "notes_on_the_results": {"remarks": ["4 of the 6 melts showed Bragg peaks at first, and ended amorphous only when cooled again, faster."]}, "run_times": ["r²SCAN+rVV10 relaxation, perturbation theory with a field and Allen–Feldman sums in our DFT code (103 atoms): 852 s on 16 vCPUs (AMD EPYC)."]}